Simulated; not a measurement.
{"series": "The resistance of grain boundaries in NiSi2 (fluorite): twist on (111)", "what_changes": "the twist angle. A member keeps its usual name, which may be another description of the same boundary.", "about": "These values are gathered from the members' own records, and the series may have further members that aren't given here. A pair of members is compared in the methods that have both. The methods disagree on it if two put it in opposite orders, each by more than any stated margin, and it's otherwise too close to tell if one is within that margin. Signs are counted likewise. A percentage is null where the mean size is within the margin. Agreement between methods doesn't show that they're right.", "quantities": [{"quantity": "the specific resistance at 300 K, in fΩ m²", "methods_and_checks": ["Landauer transmission from plane-wave DFT, in r²SCAN, PBEsol and LAK (the meta-GGA of Lebeda, Aschebrock and Kümmel), across one flat, ordered boundary that r²SCAN relaxed from potentials' proposals. The resistance leaves out the perfect crystals' ballistic one. We found no usable measurement of the resistance of a boundary or fault in such a compound. On elemental metals' clean boundaries this method missed its lab check, as in earlier studies, since real polycrystals resisted up to several times as much."], "members": [{"member": "Σ21 (111) twist boundary, at 21.8°", "r²SCAN": 3.64, "PBEsol": 3.19, "LAK": 3.96}, {"member": "Σ7 (111) twist boundary, at 38.2°", "r²SCAN": 3.89, "PBEsol": 3.5, "LAK": 4.1}, {"member": "Σ3 (111)[1-10] symmetric tilt boundary, at 60°", "r²SCAN": 4.64, "PBEsol": 3.8, "LAK": 5.23}], "agreement": {"margin": 0.02, "all methods": {"on_each_member's_sign": {"agree": 3, "disagree": 0}, "on_each_pair's_order": {"agree": 3, "disagree": 0}}, "PBEsol against r²SCAN": {"on_each_member's_sign": {"agree": 3, "disagree": 0}, "on_each_pair's_order": {"agree": 3, "disagree": 0}, "mean_difference": -0.56, "mean_absolute_difference_as_percent_of_the_mean_size": 13.8, "mean_absolute_difference_in_changes_between_members_as_percent_of_their_mean_size": 45.0}, "LAK against r²SCAN": {"on_each_member's_sign": {"agree": 3, "disagree": 0}, "on_each_pair's_order": {"agree": 3, "disagree": 0}, "mean_difference": 0.373, "mean_absolute_difference_as_percent_of_the_mean_size": 9.2, "mean_absolute_difference_in_changes_between_members_as_percent_of_their_mean_size": 38.0}}}]}